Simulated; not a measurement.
{"formula": "FePd3", "space_group": "Pm-3m", "property": "relaxed structure and ground state", "method": {"name": "r²SCAN+D3", "program": "dft", "in_general": "The crystal is relaxed with density functional theory in a plane-wave PAW code, using r²SCAN+D3, with spin. That is r²SCAN, a meta-GGA functional, with the D3(BJ) correction for dispersion forces. DFT starts from a learned potential's guess (PET-MAD or PET-OMat) where that lies near the starting structure, and from the starting structure too where the guess goes far. A few collinear magnetic orders are tried wherever a moment survives, and the relaxation keeps the starting symmetry unless such an order lowers it. All this is at 0 K, for perfectly ordered crystals, without zero-point energy, spin–orbit coupling or a Hubbard U. D3 adds an attraction between pairs of atoms, whose strength goes by their elements and their numbers of neighbours. It is used with Becke–Johnson damping and without its three-body term. D4 has one, but its pair terms differ too, since they depend on charges and have other fitted numbers. In the binding between layers, chains or molecules, that difference outweighed the triples in about half of 38 crystals that we compared. For some elements the pairs' strength can change abruptly with the number of neighbours, which put steps of up to 75 meV per atom in the energies of their measured crystals as we scaled the cells. Such steps turned up with Cr, Mn, Fe, Co, Ni, Ge, Mo, Tc, Ru, Pd, In, Sn, W, Re, Tl and Pb, though seldom with some of them.", "caveats": ["In our tests, without D3, r²SCAN made most magnetic metals' net moments too large, a few by over half. A weak moment can be several times too large, and even a large one may not be real.", "r²SCAN puts the magnetic metals Cr, Fe and Co too low in energy beside many of their compounds, so one that has been made can seem unstable, most of all where that element is among its competing phases. In our tests, the formation energies of CoSb, Co₂P, Zr₂Co, HfCo₂, FeGe, FeSi and Cr₃Si lay about 0.1 to 0.2 eV per atom above measured ones, but those of Pt's alloys with Cr or Fe (CrPt₃, FePt, FePt₃ and Fe₃Pt) lay about as far below."]}, "notes": ["r²SCAN puts the magnetic metals Cr, Fe and Co too low in energy beside many of their compounds, so one that has been made can seem unstable, most of all where that element is among its competing phases. In our tests, the formation energies of CoSb, Co₂P, Zr₂Co, HfCo₂, FeGe, FeSi and Cr₃Si lay about 0.1 to 0.2 eV per atom above measured ones, but those of Pt's alloys with Cr or Fe (CrPt₃, FePt, FePt₃ and Fe₃Pt) lay about as far below.", "In our tests, without D3, r²SCAN made most magnetic metals' net moments too large, a few by over half. A weak moment can be several times too large, and even a large one may not be real.", "The dispersion term of r²SCAN+D3 can change abruptly with an atom's number of neighbours. As we scaled measured crystals' cells, this put steps of up to 43 meV per atom in the energies of some with Fe, and of up to 2 meV per atom in the energies of some with Pd. We didn't check this crystal or its elements' references for such a step. One could make its cell and energy wrong."], "structure": {"cell": {"a": 3.84}, "sites": [["Fe", "1a", 0, 0, 0], ["Pd", "3c", 0, 0.5, 0.5]], "relaxed_in": "r²SCAN+D3", "starting_structure": "a calculated one from the Materials Project", "before_relaxation": {"space_group": "Pm-3m", "cell": {"a": 3.865}, "sites": [["Fe", "1a", 0, 0, 0], ["Pd", "3c", 0, 0.5, 0.5]]}}, "values": {"volume_Å3_per_atom": 14.16, "density_g_per_cm3": 11.0, "formation_energy_eV_per_atom": -0.15, "band_gap_eV": 0.0, "magnetic_order": "ferromagnetic", "net_spin_moment_μB_per_formula_unit": 4.45, "largest_atomic_spin_moment_μB": 3.55}, "notes_on_the_results": {"notes": ["Relaxed FePd₃: space group Pm-3m, 4 atoms in the primitive cell, 14.16 Å³ per atom, 11.00 g/cm³", "Neighbours: Fe has 12 Pd at 2.72 Å [cuboctahedron]. Pd has 4 Fe at 2.72 Å and 8 Pd at 2.72 Å [cuboctahedron]. The shortest Fe–Fe distance is 3.84 Å.", "Formation energy: −0.150 eV per atom, from ferromagnetic bcc Fe (space group Im-3m) and fcc Pd (space group Fm-3m, ferromagnetic in r²SCAN+D3, unlike the real metal; the moments lower it by about 10 meV per atom).", "Magnetism: ferromagnetic, with a net moment of 4.45 μB per formula unit (μ₀M = 0.916 T). The moments within atomic spheres, whose radii are about 0.4 of each atom's shortest bond and so grow with it, are Fe 3.55, Pd 0.36 μB.", "This is the lowest state found from seven collinear starts. On the structure relaxed from parallel spins, rougher runs with fewer k-points give the states these energies in meV per Fe, by the share of Fe–Fe pairs that are opposed: parallel, 0; 1/3 at 3.84 Å, +83; 1/6 at 3.84 Å, +83; 2/3 at 3.84 Å, +102; all at 3.84 Å, +178. With each relaxed and with the full k-points, the best other state lies 88 meV per Fe higher. The list leaves out the state without moments, which lies at +2395.", "Band gap (r²SCAN+D3): none, so it is a metal. The density of states at the Fermi level, averaged over about 0.1 eV, is 0.45 per eV per atom. Its spin polarisation is 48%, in favour of the minority spin."]}, "run_times": {"this_calculation": ["r²SCAN+D3 single point, 10 runs: from 4 s (4 atoms, 256 k-points, spin-polarised) to 16 s (8 atoms, 810 k-points, spin-polarised) on 4 vCPUs, summing to 74 s.", "r²SCAN+D3 single point (16 atoms, 256 k-points, spin-polarised, light settings): 19 s on 16 vCPUs (Intel Xeon).", "r²SCAN+D3 relaxation (4 atoms, 686 k-points, spin-polarised, 5 steps): 13 s on 4 vCPUs (Intel Xeon).", "r²SCAN+D3 relaxation, 2 runs (spin-polarised, 5 steps): 6 s (4 atoms, 3,456 k-points) and 9 s (8 atoms, 384 k-points) on 16 vCPUs (AMD EPYC).", "r²SCAN+D3 single point (4 atoms, 9×9×9 k-mesh, spin-polarised, light settings): 4 s on 4 vCPUs (AMD EPYC).", "r²SCAN+D3 single point with band energies (4 atoms, 3,456 k-points, bands at 140 k-points, spin-polarised): 11 s on 4 vCPUs (AMD EPYC).", "s-dftd3, D3 dispersion energies at several volumes (4 atoms): 1 s on 4 vCPUs (AMD EPYC).", "Together these used 16 vCPU-minutes."]}}